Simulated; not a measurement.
{"formula": "SrCuSb", "space_group": "P6_3/mmc", "property": "surface energy and work function", "of": {"face": "(1 0 -1 0)", "termination": "Cu (out of CuSb), with Sb (out of CuSb) at 1.30 Å and 2 Sr at 2.59 Å beneath it as cut"}, "method": {"name": "r²SCAN+rVV10 on a slab", "program": "dft", "known_error": "In our r²SCAN tests, work functions were 0.2 eV too low on average and up to 0.7 (37 faces of 16 crystals), and five elements' mean surface energies within 21% of measurement; compounds' are untested."}, "notes": ["Those differ slightly, which adds to the error of any difference between the runs, and can by itself fail a check.", "The surface stress is rough: in our test on one face of a metal, it went from 0.8 to 1.9 N/m with the mesh and the thickness.", "The cut isn't flat, but goes round some atoms.", "The cut breaks 20.2 Sr–Cu (3.40 Å), 10.1 Sr–Sb (3.40 Å) and 5.1 Cu–Sb (2.59 Å) bonds per nm², for the two new faces together.", "The slab is bare and stoichiometric. A learned potential (PET-OMat) chose its cut and starting positions, from which r²SCAN+rVV10 relaxed it. A reconstruction may have been missed, and no other thickness was tried.", "The values leave out spin–orbit coupling."], "caution": "Some of these results are doubtful; see the notes after them.", "values": {"surface_energy_J_per_m2": 0.9, "work_function_eV": null, "tensile_surface_stress_averaged_over_directions_N_per_m": -0.3, "outer_atoms_move_out_from_slab_middle_A": {"Cu": -0.4}}, "structure": {"cell": {"a": 4.494, "c": 8.806}, "sites": [["Sr", "2a", 0, 0, 0], ["Cu", "2c", "1/3", "2/3", 0.25], ["Sb", "2d", "1/3", "2/3", 0.75]], "relaxed_in": "r²SCAN+rVV10", "starting_structure": "a calculated one from the Materials Project", "slab": {"atoms": 24, "thickness_A": 15.6, "surface_cell": {"a": 4.49, "b": 8.81, "gamma": 90.0}}}, "ground_state": {"method": "r²SCAN+rVV10", "program": "dft", "energy_above_hull_meV_per_atom": 0, "magnetic_order": "none"}, "notes_on_the_results": {"notes": ["The crystal has next to no gap, but the slab has one of 0.52 eV, and its Fermi level is taken at the middle of that. So its levels are unreliable, and aren't given as values.", "The remaining notes are on the crystal's structure and ground state.", "In r²SCAN+rVV10, a gap as narrow as this crystal's is often half the real one, or less."]}, "run_times": {"this_property": ["The learned potential PET-OMat, first guess at the structure, which DFT may not use (6 atoms): 7 s on 4 vCPUs (AMD EPYC).", "The learned potential PET-OMat, screening and relaxations of candidate slabs, 4 runs (at most 128 atoms): from 25 s (1 face) to 3.6 min (13 faces) on 16 vCPUs (AMD EPYC), summing to 5.0 min.", "r²SCAN+rVV10 relaxation in a fixed cell, 3 runs (cell with vacuum): from 41 s (24 atoms, 45 k-points, 4 steps) to 66 s (30 atoms, 36 k-points, 5 steps) on 16 vCPUs (AMD EPYC), summing to 2.5 min.", "r²SCAN+rVV10 single point, 3 runs: from 26 s (12 atoms, 728 k-points) to 50 s (30 atoms, 65 k-points, cell with vacuum) on 16 vCPUs (AMD EPYC), summing to 2.0 min.", "r²SCAN+rVV10 single point, 2 runs (6 atoms): 74 s (1,547 k-points) and 1.9 min (1,495 k-points) on 4 vCPUs (AMD EPYC).", "r²SCAN+rVV10 single point (24 atoms, 91 k-points, cell with vacuum): 1.8 min on 16 vCPUs (AMD EPYC).", "r²SCAN+rVV10 single point with band energies (24 atoms, 91 k-points, bands at 26 k-points, cell with vacuum): 68 s on 16 vCPUs (AMD EPYC).", "Together these used 3.5 vCPU-hours.", "These runs were for 3 cuts of its faces together."]}}